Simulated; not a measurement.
{"formula": "Ta3Ge", "space_group": "P4_2/n", "property": "lattice thermal conductivity", "of": {"temperature_K": 300}, "method": {"name": "the phonons' Boltzmann equation with three-phonon, four-phonon and isotope scattering but none by electrons, and wave-like tunnelling between branches, on forces from r²SCAN", "program": "The DFT code, phono3py 4.13 and FourPhonon 1.3, with our own scripts for the force constants", "known_error": "In our test on six metals, against the lattice's part in published calculations that have the electrons' scattering, three came within 15% and three were about 2 to 4 times too high, and four carbides and nitrides that we checked for their high values were 4 to 9 times too high."}, "notes": ["The conductivity is a mean over directions, for the perfect lattice as it is at 0 K, whether or not that survives to this temperature.", "The force constants were fitted to the forces in 46 randomly displaced supercells, without the long-range forces of Born charges, which need a gap.", "In r²SCAN the crystal has no gap, or one of under 0.1 eV. Heat that electrons carry, which is most of a good metal's, is left out, and so is their scattering of phonons. In our test, InAs, InSb and black phosphorus, whose calculated gaps are under 0.1 eV, came within 13% of their measured conductivities. Cu, TiC and θ-TaN came within 15% of the lattice's part in published calculations that have that scattering, but W was 4 times as high. Al was about 2 to 3.5 times as high as published even without it. TiN, HfN, TaC and NbC, which were checked for their high values, were 4 to 9 times as high as published lattice parts.", "The strongest bonds set the cubic forces' share, which says little of a loosely held atom.", "The carriers' medians are weighted by the heat that each mode carries, and that of the free path needn't be the product of the other two. These medians follow whichever modes still carry the heat, so more scattering can raise them.", "Branches are counted from the lowest at each wavevector.", "The phonons' mesh has 225 wavevectors, and a listed mode's share of the heat is that of all its equivalent wavevectors together. The modes nearest Γ also stand for the longer waves that the mesh misses, so their shares, and those of the lowest frequencies, depend on the mesh.", "Tunnelling between branches is in the conductivity, and is left out of the shares of the heat and of the medians.", "The grains' walls are taken to scatter every phonon. The values by axis within one grain have the bulk crystal's tunnelling.", "An element's sites are numbered in the order in which the structure lists them.", "The heat capacity and the diffusivity too are the vibrations' alone.", "The supercells' electrons are smeared by 0.2 eV, which weakens any anomaly that comes from the Fermi surface.", "Wavevectors q are in the reciprocal axes of the conventional cell.", "The values leave out spin–orbit coupling."], "caution": "Some of these results are doubtful; see the notes after them.", "structure": {"origin_choice": 2, "cell": {"a": 10.254, "c": 5.249}, "sites": [["Ta", "8g", 0.0375, 0.562, 0.2349], ["Ta", "8g", 0.1007, 0.2323, 0.03], ["Ta", "8g", 0.151, 0.6647, 0.7169], ["Ge", "8g", 0.0463, 0.2213, 0.5336]], "relaxed_in": "r²SCAN", "starting_structure": "a calculated one from the Materials Project"}, "values": {"conductivity_W_per_m_K": 7.1, "conductivity_by_axis_W_per_m_K": {"a": 6.6, "b": 6.6, "c": 8.0}, "isotopically_pure_conductivity_W_per_m_K": 7.1, "conductivity_in_100_nm_grains_W_per_m_K": 4.0, "conductivity_by_axis_within_one_100_nm_grain_W_per_m_K": {"a": 3.6, "b": 3.6, "c": 4.9}, "frequency_below_which_heat_is_carried_in_100_nm_grains_cm-1": {"50%": 63, "90%": 115}, "percent_of_heat_by_the_lowest_three_branches_in_100_nm_grains": 45, "lattice_thermal_diffusivity_mm2_per_s": 3.1, "isochoric_heat_capacity_MJ_per_m3_K": 2.27, "heat_carriers": {"median_free_path_nm": 56, "median_speed_km_per_s": 2.2, "median_lifetime_ps": 26, "percent_of_heat_capacity_that_carries_half_the_heat": 0.94}, "frequency_below_which_heat_is_carried_cm-1": {"50%": 50, "90%": 99}, "percent_of_heat_by_frequency_cm-1": {"0 to 20": 8, "20 to 40": 28, "40 to 60": 27, "60 to 80": 19, "80 to 100": 8, "100 to 120": 5, "over 120": 5}, "percent_of_heat_by_branch": {"1": 18, "2": 18, "3": 26, "4": 6, "5": 6, "6": 3, "7 to 96": 24}, "modes_that_carry_the_most_heat": [{"branch": 3, "at": "q = (1/5, 0, 0)", "equivalent_wavevectors": 4, "frequency_cm-1": 29, "speed_km_per_s": 4.4, "lifetime_ps": 110, "percent_of_heat": 7.3}, {"branch": 3, "at": "q = (1/5, 0, 1/9)", "equivalent_wavevectors": 8, "frequency_cm-1": 43, "speed_km_per_s": 4.2, "lifetime_ps": 48, "percent_of_heat": 5.3}, {"branch": 3, "at": "q = (1/5, 1/5, 1/9)", "equivalent_wavevectors": 8, "frequency_cm-1": 53, "speed_km_per_s": 4.0, "lifetime_ps": 35, "percent_of_heat": 3.1}, {"branch": 1, "at": "q = (1/5, 0, 1/9)", "equivalent_wavevectors": 8, "frequency_cm-1": 22, "speed_km_per_s": 2.3, "lifetime_ps": 72, "percent_of_heat": 2.4}, {"branch": 2, "at": "q = (1/5, 0, 0)", "equivalent_wavevectors": 4, "frequency_cm-1": 17, "speed_km_per_s": 2.7, "lifetime_ps": 94, "percent_of_heat": 2.3}, {"branch": 3, "at": "q = (0, 0, 1/9)", "equivalent_wavevectors": 2, "frequency_cm-1": 32, "speed_km_per_s": 4.3, "lifetime_ps": 64, "percent_of_heat": 2.3}, {"branch": 3, "at": "q = (1/5, 1/5, 0)", "equivalent_wavevectors": 4, "frequency_cm-1": 44, "speed_km_per_s": 4.5, "lifetime_ps": 39, "percent_of_heat": 2.3}, {"branch": 2, "at": "q = (1/5, 0, 1/9)", "equivalent_wavevectors": 8, "frequency_cm-1": 24, "speed_km_per_s": 2.5, "lifetime_ps": 56, "percent_of_heat": 2.3}], "heat_capacity_weighted_anharmonic_linewidth_percent_of_frequency": 0.52, "cubic_forces_at_classical_thermal_displacements_percent_of_harmonic": 11, "four_phonon_percent_of_heat_carrying_phonons_scattering": 3, "tunnelling_percent_of_conductivity": 3}, "ground_state": {"method": "r²SCAN", "program": "dft", "energy_above_hull_meV_per_atom": 0, "magnetic_order": "none"}, "notes_on_the_results": {"notes": ["Its phonons live so long that scattering by electrons, which is left out, may well dominate. So the conductivity may be several times too high, and fall too fast with temperature.", "The conductivity would be 3% higher without four-phonon scattering, and unchanged in the relaxation-time approximation.", "Our own correction for the longest sound waves, which phono3py's mesh samples poorly, gives 14% of the conductivity.", "Tunnelling isn't calculated again for the mean values without four-phonon scattering, with one isotope of each element and in grains, but is held at 0.22 W/(m K).", "By the fitted force constants, the lowest optical mode at Γ is 66 cm⁻¹, moving the atoms mostly along c, with 88% of its kinetic energy on Ta (36% on Ta2 and 31% on Ta1) and 12% on Ge; and the lowest mode of the waves that double the cell, at X, is 38 cm⁻¹, moving the atoms mostly along c, with 88% of its kinetic energy on Ta (32% on Ta3 and 30% on Ta2) and 12% on Ge. Under 40 cm⁻¹ the fit can be off by tens of cm⁻¹, and can hide a weak instability.", "A separate calculation of its harmonic spectrum, by frozen waves, found no imaginary mode at its own wavevectors.", "The remaining notes are on the crystal's structure and ground state.", "Only estimates put some other structures of this formula higher, so one may still be lower. They rest partly on a stored DFT result in the DFT code's r²SCAN+rVV10, shifted by a fit to the scale of the DFT code's r²SCAN, and partly on a structure that a learned potential relaxed, and DFT didn't."]}, "run_times": {"this_property": ["Drawing of randomly displaced supercells: 2 s on 4 vCPUs (AMD EPYC).", "r²SCAN single point, 50 runs: from 98 s (160 atoms, 2×2×2 k-mesh) to 8.3 min (160 atoms, 12 k-points) on 16 vCPUs, summing to 3.2 h.", "phono3py and FourPhonon, phonon Boltzmann transport with three-phonon scattering and randomly sampled four-phonon processes, after a fit of force constants to given forces (32 atoms, 225 three-phonon q-points): 5.6 min on 16 vCPUs (Intel Xeon).", "Together these used 53 vCPU-hours."]}}